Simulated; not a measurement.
{"formula": "Y4Bi2S9", "space_group": "P-3c1", "property": "refractive index and optical absorption", "method": {"name": "r²SCAN+rVV10 by independent particles, moved to HSE06's gap, without excitons, local fields, phonons or spin–orbit coupling", "program": "dft", "known_error": "In our tests on 54 crystals with direct gaps over 1.2 eV, it missed the refractive index measured below the gap by 3% on average, while Abbe numbers were about a quarter too high, and absorption near the edge was often only half the measured."}, "notes": ["If p, d or f levels of Bi form a band edge, spin–orbit coupling mixes them, which can shrink the spread between polarisations.", "The onsets share the error of HSE06's gap. In our tests on 56 compounds of Tl, Pb or Bi, HSE06 without spin–orbit coupling missed the measured gap by 0.5 eV on average, and was usually too wide.", "The remaining notes are on the crystal's structure and ground state.", "Without spin–orbit coupling, the gap in r²SCAN+rVV10 of a compound of Pb, Bi or Po can be far wider than the real one, as it is in PbTe and Bi₂Te₃.", "With spin–orbit coupling a gap in r²SCAN+rVV10 is usually too narrow, so it needn't be nearer the real one than the gap without."], "caution": "Some of these results are doubtful; see the notes after them.", "values": {"refractive_index_at_long_wavelengths": 2.69, "electronic_permittivity": 7.22, "refractive_index_at_589_nm": 2.94, "refractive_index_at_589_nm_by_polarisation": {"across c": 2.96, "along c": 2.91}, "birefringence_at_long_wavelengths": 0.052, "birefringence_at_589_nm": 0.05, "abbe_number": 7.9, "onset_of_direct_absorption_at_1_per_μm_eV": 3.16, "onset_above_band_gap_eV": 0.29, "onset_of_direct_absorption_at_10_per_μm_eV": 3.23, "direct_absorption_at_589_nm_per_μm": 0, "efficiency_of_an_ideal_solar_cell_0.5_μm_thick_by_direct_absorption_percent": 3.0}, "structure": {"cell": {"a": 6.946, "c": 18.484}, "sites": [["Y", "4d", "1/3", "2/3", 0.017], ["Y", "4d", "1/3", "2/3", 0.3157], ["Bi", "4c", 0, 0, 0.1479], ["S", "6f", 0.3064, 0, 0.25], ["S", "12g", 0.0303, 0.3755, 0.9162]], "relaxed_in": "r²SCAN+rVV10", "starting_structure": "a calculated one from the Alexandria database"}, "ground_state": {"method": "r²SCAN+rVV10", "program": "dft", "energy_above_hull_meV_per_atom": 40, "magnetic_order": "none"}, "notes_on_the_results": {"notes": ["Every transition is moved up by 0.41 eV, which makes the least direct gap 3.07 eV, as in HSE06. The band gap in HSE06 is 2.86 eV, and without phonons nothing is absorbed between the two.", "The transition across r²SCAN+rVV10's least direct gap, at Γ, is allowed: its Kane energy 2|p|²/m is 1.09 eV, as a mean over polarisations (0.00 across c and 3.3 along c). Another strong transition lies only 0.12 eV higher, and isn't counted.", "Some polarisation reaches 1 per μm at 3.10 eV, and at 3.18 eV all of them do, a spread of 0.09 eV. By axis, it is first reached at 3.18 eV across c and 3.10 eV along c.", "Up to 10 eV, the mean ε₂, smoothed by 0.1 eV, has a peak of 13 at 4.1 eV.", "Sunlight (AM1.5G) offers 2.7 mA/cm² above the band gap of 2.86 eV, of which a film 500 nm thick on a mirror, with no reflection at its front, absorbs 1.3 by direct transitions. With only the radiative loss of a perfect absorber with that gap, a film's efficiency would be 3.0%.", "Spin–orbit coupling, which is left out, narrows the least direct gap by 0.93 eV, and may move the onsets by as much. The Abbe number would be lower, with the edge so near to blue light. A solar cell's efficiency could be far from this one."]}, "run_times": {"this_property": ["HSE06 single point with band energies (30 atoms, 36 k-points, bands at 4 k-points): 64 s on 32 vCPUs (AMD EPYC).", "r²SCAN+rVV10 single point with independent-particle optics (30 atoms, 36 k-points, 307 bands, k·p interpolation between the k-points): 51 s on 16 vCPUs (AMD EPYC).", "r²SCAN+rVV10 single point with independent-particle optics (30 atoms, 36 k-points, 1 k-point for the optics, 101 empty bands): 31 s on 16 vCPUs (Intel Xeon).", "Together these used 56 vCPU-minutes."]}}